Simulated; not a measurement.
{"formula": "Nb14WFe", "space_group": "P4/mmm", "property": "magnetic ordering temperature, exchange couplings and magnons", "method": {"name": "r²SCAN linear response, with a classical Monte Carlo", "program": "The DFT code and UppASD 6.0.2"}, "notes": ["The spins are turned slightly, with all the electrons free to relax, and the energy is mapped on E = −Σ J e·e over pairs of unit vectors, so a positive J favours parallel spins.", "The Curie–Weiss temperature is much rougher than an ordering temperature, and can have the wrong sign where couplings compete.", "A coupling's neighbours are the number of such pairs that an atom of its first site has, on average.", "An element's sites are numbered as they come in the structure.", "The values leave out spin–orbit coupling.", "The remaining notes are on the crystal's structure and ground state.", "r²SCAN puts the magnetic metals Cr, Fe and Co too low in energy beside many of their compounds, so one that has been made can seem unstable, most of all where that element is among its competing phases.", "r²SCAN can give a metal moments that are too large, or that the real one lacks, and can choose the wrong order."], "caution": "Some of these results are doubtful; see the notes after them.", "values": {"curie_temperature_K": 253, "mean_field_temperature_K": 314, "curie_weiss_temperature_K": 314, "model_keeps_the_order": true, "magnon_bandwidth_meV": 139, "mean_spins_by_hirshfeld_partitioning_μB": {"Fe": 2.26}, "chief_couplings": [{"pair": "Fe–Fe", "distance_Å": 6.53, "neighbours": 4, "J_meV": 8.4}, {"pair": "Fe–Fe", "distance_Å": 6.55, "neighbours": 2, "J_meV": 14.3}, {"pair": "Fe–Fe", "distance_Å": 9.23, "neighbours": 4, "J_meV": 0.7}, {"pair": "Fe–Fe", "distance_Å": 9.25, "neighbours": 8, "J_meV": -0.35}, {"pair": "Fe–Fe", "distance_Å": 11.32, "neighbours": 8, "J_meV": 1.7}, {"pair": "Fe–Fe", "distance_Å": 14.64, "neighbours": 8, "J_meV": 0.5}]}, "structure": {"cell": {"a": 6.528, "c": 6.551}, "sites": [["Nb", "1a", 0, 0, 0], ["Nb", "1c", 0.5, 0.5, 0], ["Nb", "2e", 0, 0.5, 0.5], ["Nb", "2f", 0, 0.5, 0], ["Nb", "8r", 0.2505, 0.2505, 0.2551], ["W", "1b", 0, 0, 0.5], ["Fe", "1d", 0.5, 0.5, 0.5]], "relaxed_in": "r²SCAN", "starting_structure": "a calculated one from the Alexandria database"}, "ground_state": {"method": "r²SCAN", "program": "dft", "energy_above_hull_meV_per_atom": 27, "magnetic_order": "ferromagnetic"}, "notes_on_the_results": {"notes": ["In this calculation it is a metal. The moments on Nb1 (0.15 μB) and Nb5 (0.13 μB) count as induced, and not as spins. Induced moments are by Hirshfeld's partitioning. The spins of Fe are given the atoms' own moments, by Hirshfeld's partitioning, since the DFT code's figure for the moment that turns with each is much smaller, or of the other sign. The magnons depend on that choice, and are rough.", "All of one atom's couplings add up to: Fe +81.1 meV. The model fades them out between 12 and 24 Å, and each sum is of the faded ones, though the chief couplings are given whole.", "In the model this order is stable against every small turn, so no spiral, canting or other order lies lower.", "The magnons are from linear spin-wave theory without anisotropy, and the stiffness D of ħω = Dq² is 1820 meV Å², the geometric mean of three principal values that run from 1600 to 2500. That is an exchange stiffness A of 2.5 pJ/m. The stiffness is for the crystal's own net moment, which is 0.43 times the sum of the model's spins. With the two so far apart, neither stiffness is given as a value. The higher magnons would be broadened by the electrons' spin flips.", "The response is on a k-mesh of 384 points, with a smearing of 0.1 eV.", "A metal's distant couplings converge slowly. In our test on 142 metals of up to 16 atoms, by the force theorem, a k-mesh 1.5 times as fine, with the couplings faded out by 36 Å, changed the mean-field temperature by a median 1%. It changed those stiffnesses and magnon speeds that we would give as values by a median 3%, and one in ten by over 14%, and it reversed the order's stability against small turns in 9 of the metals."]}, "run_times": {"this_property": ["r²SCAN single point (16 atoms, 48 k-points, spin-polarised, light settings): 11 s on 4 vCPUs (AMD EPYC).", "r²SCAN single point with exchange couplings (16 atoms, 384 k-points, spin-polarised): 9.1 min on 16 vCPUs (Intel Xeon).", "UppASD, classical Heisenberg Monte Carlo temperature scan with the model's ground state and spin waves (1 spin and 101 couplings per cell, supercells of some thousands of spins): 2.2 min on 2 vCPUs (AMD EPYC).", "Together these used 2.5 vCPU-hours."]}}